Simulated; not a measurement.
{"formula": "YPt7Sn2P2", "space_group": "I4/mmm", "property": "Mössbauer parameters", "of": {"nucleus": "119Sn"}, "method": {"name": "r²SCAN", "program": "dft", "known_error": "In our tests its isomer shifts missed 27 measured ones by 0.12 mm/s on average, and its splittings were typically a quarter off, and too large for tin(II)."}, "notes": ["The parameters are for atoms at rest. Velocities are for the γ ray of 23.87 keV. The splitting has the sign of eQVzz, for the excited level's tabulated quadrupole moment Q of −132 mb (Stone, IAEA, INDC(NDS)-0833, 2021).", "The isomer shift is against CaSnO₃ or SnO₂, from the density at the nucleus by a straight line that is fitted to the measured shifts of 27 sites. How well it ranks similar crystals hasn't been tested.", "Spin–orbit coupling is left out, which can move the gradients at and beside Pt and Sn. In our tests it moved some heavy elements' by next to nothing, and Bi's in Bi₂Se₃ by over half."], "structure": {"cell": {"a": 3.912, "c": 29.921}, "sites": [["Y", "2a", 0, 0, 0], ["Pt", "2b", 0, 0, 0.5], ["Pt", "4e", 0, 0, 0.3054], ["Pt", "8g", 0, 0.5, 0.0742], ["Sn", "4e", 0, 0, 0.213], ["P", "4e", 0, 0, 0.3819]], "relaxed_in": "r²SCAN", "starting_structure": "a calculated one from the Alexandria database"}, "values": {"sites": {"Sn": {"isomer_shift_mm_per_s": 2.12, "quadrupole_splitting_mm_per_s": 0.37, "Vzz_1e21_V_per_m2": -4.46, "asymmetry": 0, "Vzz_axis": "along c (towards a neighbouring Pt)"}}}, "ground_state": {"method": "r²SCAN", "program": "dft", "energy_above_hull_meV_per_atom": 70, "magnetic_order": "none"}, "notes_on_the_results": {"notes": ["At Sn, a coarser mesh of k-points changes the quadrupole splitting by 0.02 mm/s.", "By Löwdin's projections, Sn's valence shell holds 1.60 s and 2.43 p electrons, of which the p orbital along the axis of Vzz holds 0.83 electrons, and the two across it 0.80 each on average. These counts move charge from anions to cations, so they compare only between sites with like neighbours, and to about 0.03 electron. In our tests an imbalance of under 0.2 electron followed the gradient poorly. In a few test crystals an s electron was worth about +3.6 mm/s of shift, and a p electron −0.4."]}, "run_times": {"this_property": ["r²SCAN single point with electric field gradients (12 atoms, 1,024 k-points): 14 s on 16 vCPUs (AMD EPYC).", "r²SCAN single point with electric field gradients (12 atoms, 400 k-points): 13 s on 4 vCPUs (AMD EPYC).", "r²SCAN single point (12 atoms, 400 k-points): 20 s on 4 vCPUs (AMD EPYC).", "Together these used 5.9 vCPU-minutes."]}}